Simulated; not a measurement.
{"formula": "Nb4SnC2Te", "space_group": "P-6m2", "property": "relaxed structure and formation energy", "method": {"name": "r²SCAN", "program": "dft", "known_error": "On alloys and other crystals with few anions or none in our tests, it missed measured formation enthalpies by 0.05 eV per atom and volumes by 1.5% on average. Its competing phases and elements may have used any of our builds. Put on one zero, their energies agreed within 0.13 meV per atom in nine of ten, but about one magnetic run in fifty ended in another state."}, "notes": ["A learned potential took the relaxation's first steps, and DFT finished it. No distortion of lower symmetry was looked for, except any that an order of spins or orbitals brings, so the crystal may be unstable against one.", "The values with spin–orbit coupling rest on a further run, with no atom moved. All the others leave it out.", "The hull is built from a list of measured and predicted phases of these elements, in the same method. Most of those were relaxed by a learned potential and then loosely by DFT, which in a few left the potential's cell as it was.", "In our tests the cohesive energies of 22 transition metals missed by 0.4 eV per atom on average, and a compound carries its elements' errors in proportion.", "The states at the Fermi level are averaged over about 0.1 eV.", "A label such as Nb1 counts that element's sites, in the structure's order.", "Our list of phases has no other structure of this formula, so none was compared."], "structure": {"cell": {"a": 3.383, "c": 13.088}, "sites": [["Nb", "2g", 0, 0, 0.3346], ["Nb", "2h", "1/3", "2/3", 0.1726], ["Sn", "1a", 0, 0, 0], ["C", "2i", "2/3", "1/3", 0.2543], ["Te", "1d", "1/3", "2/3", 0.5]], "relaxed_in": "r²SCAN", "before_relaxation": {"source": "a calculated one from the Open Quantum Materials Database", "space_group": "P-6m2", "cell": {"a": 3.342, "c": 13.443}, "sites": [["Nb", "2g", 0, 0, 0.3373], ["Nb", "2h", "1/3", "2/3", 0.1708], ["Sn", "1a", 0, 0, 0], ["C", "2i", "2/3", "1/3", 0.2539], ["Te", "1d", "1/3", "2/3", 0.5]]}}, "values": {"formation_energy_eV_per_atom": -0.46, "energy_above_hull_meV_per_atom": 100, "cohesive_energy_eV_per_atom": 6.27, "band_gap_eV": 0.0, "states_at_fermi_level_per_eV_per_atom": 0.5, "unenhanced_sommerfeld_coefficient_mJ_per_K2_per_mol_of_atoms": 1.17, "density_g_per_cm3": 8.22, "volume_Å3_per_atom": 16.21, "magnetic_order": "none", "formation_energy_with_spin_orbit_eV_per_atom": -0.458, "band_gap_with_spin_orbit_eV": 0.0, "states_at_fermi_level_with_spin_orbit_per_eV_per_atom": 0.5, "dimensions_of_bonding": 3, "is_polar": false, "nearest_neighbours_Å": {"Nb–C": 2.22, "Nb–Te": 2.92, "Nb–Sn": 2.99}, "neighbours": {"Nb1": "3 C at 2.22 Å, 9 Nb (3 at 2.88 and 6 at 3.38 Å) and 3 Te at 2.92 Å [NbC₃Te₃ octahedron, angles 71 to 99°]", "Nb2": "3 C at 2.23 Å, 9 Nb (3 at 2.88 and 6 at 3.38 Å) and 3 Sn at 2.99 Å", "Sn": "6 Nb at 2.99 Å and 6 Sn at 3.38 Å", "C": "6 Nb (3 at 2.22 and 3 at 2.23 Å)", "Te": "6 Nb at 2.92 Å and 6 Te at 3.38 Å"}, "lowest_mixture_of_other_formulas": [{"formula": "Nb2SnC", "space_group": "P6_3/mmc", "share_of_atoms": 0.5, "formation_energy_eV_per_atom": -0.486, "structure_is_from": "the Materials Project"}, {"formula": "Nb6C5", "space_group": "C2/m", "share_of_atoms": 0.258, "formation_energy_eV_per_atom": -0.699, "structure_is_from": "the Materials Project"}, {"formula": "Nb3Te4", "space_group": "P6_3/m", "share_of_atoms": 0.219, "formation_energy_eV_per_atom": -0.559, "structure_is_from": "the Materials Project"}, {"formula": "Nb2C", "space_group": "Pnma", "share_of_atoms": 0.023, "formation_energy_eV_per_atom": -0.591, "structure_is_from": "the Materials Project"}], "energy_above_that_mixture_meV_per_atom": 100}, "notes_on_the_results": {"notes": ["Through its 3 C and 3 Te, Nb1 shares a face with 1 Nb, edges with 9 Nb, and corners with 9 Nb (Nb–C/Te–Nb 141 to 180°). Through its 3 C, Nb2 shares edges with 3 Nb, and corners with 9 Nb (Nb–C–Nb 99 to 180°). That count leaves out Sn.", "The formation energy is relative to bcc Nb, grey Sn, graphite and trigonal Te.", "No lower state came from starting with parallel or opposed spins."]}, "run_times": {"relaxation_and_ground_state": ["The learned potential PET-MAD, first guess at the structure, which DFT may not use (8 atoms): 14 s on 4 vCPUs (Intel Xeon).", "r²SCAN single point, 9 runs (8 atoms): from 8 s (363 k-points, spin-polarised, light settings) to 20 s (900 k-points) on 4 vCPUs, summing to 1.8 min.", "r²SCAN single point, 3 runs (16 atoms, spin-polarised, light settings): from 13 s (242 k-points) to 26 s (288 k-points) on 16 vCPUs (AMD EPYC), summing to 59 s.", "r²SCAN relaxation (8 atoms, 363 k-points, 6 steps): 19 s on 4 vCPUs (Intel Xeon).", "r²SCAN relaxation (8 atoms, 900 k-points, 5 steps): 9 s on 16 vCPUs (AMD EPYC).", "r²SCAN single point with band energies (8 atoms, 432 k-points, bands at 144 k-points): 24 s on 4 vCPUs (Intel Xeon).", "r²SCAN single point with density of states (8 atoms, 243 k-points, 1,944-point k-mesh for the density of states): 20 s on 4 vCPUs (Intel Xeon).", "r²SCAN+SOC single point with density of states (8 atoms, 243 k-points, 1,944-point k-mesh for the density of states): 19 s on 16 vCPUs (AMD EPYC).", "Together these used 35 vCPU-minutes."]}}